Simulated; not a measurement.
{"formula": "NbV2B4", "space_group": "Immm", "property": "plasma frequency and Fermi velocity", "method": {"name": "r²SCAN", "program": "The DFT code and BoltzTraP2 26.3.1", "known_error": "In our tests on 28 metals, its plasma frequencies missed the measured ones by 13% in the median and were mostly too high, most of all in the magnets Fe and FeSn, at 1.7 and 2.6 times the measured."}, "notes": ["BoltzTraP2 interpolated the bands from 1331 irreducible k-points. The sums over the Fermi surface are at 300 K, without spin–orbit coupling. The plasma frequency is Drude's, unscreened. All electrons are taken to have one mean free path λ, which isn't calculated. Correlations that make electrons heavier are left out."], "structure": {"cell": {"a": 3.033, "b": 3.148, "c": 13.382}, "sites": [["Nb", "2a", 0, 0, 0], ["V", "4j", 0.5, 0, 0.1883], ["B", "4i", 0, 0, 0.4304], ["B", "4j", 0.5, 0, 0.3592]], "relaxed_in": "r²SCAN", "starting_structure": "a calculated one from the Alexandria database"}, "values": {"plasma_frequency_eV": 4.86, "rms_fermi_velocity_1e5_m_per_s": 4.77, "resistivity_times_mean_free_path_1e-16_ohm_m2": 10.4, "lowest_plasma_frequency_eV": 4.57, "highest_plasma_frequency_eV": 5.26, "resistivity_times_mean_free_path_along_best_axis_1e-16_ohm_m2": 8.54, "resistivity_times_mean_free_path_along_worst_axis_1e-16_ohm_m2": 11.8}, "ground_state": {"method": "r²SCAN", "program": "dft", "energy_above_hull_meV_per_atom": 13, "magnetic_order": "none"}, "notes_on_the_results": {"notes": ["The plasma frequency is 5.26 eV along a, 4.72 along c and 4.57 along b, with a root mean square of 4.86. On their own k-mesh, these sums have 0.36 states per eV and atom at the Fermi level.", "The resistivity times λ is 8.54 × 10⁻¹⁶ Ω m² along a, 11.7 along c and 11.8 along b, with a harmonic mean of 10.4."]}, "run_times": {"this_property": ["r²SCAN single point with band energies, 3 runs (7 atoms, 675 k-points): from 11 s (bands at 192 k-points) to 15 s (bands at 320 k-points) on 4 vCPUs (AMD EPYC), summing to 40 s.", "r²SCAN single point with band energies, 2 runs (7 atoms, 675 k-points): 9 s (bands at 507 k-points) and 11 s (bands at 1,331 k-points) on 16 vCPUs (AMD EPYC).", "BoltzTraP2, band interpolation and Boltzmann transport, 3 runs (7 atoms, 4 bands): from 6 s (192 irreducible k-points) to 11 s (1,331 irreducible k-points) on 4 vCPUs (Intel Xeon), summing to 24 s.", "Together these used 9.6 vCPU-minutes."]}}